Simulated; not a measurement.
{"formula": "CrSi2", "space_group": "P6_222", "property": "point defect", "of": {"defect": "N on Si's site"}, "method": {"name": "r²SCAN supercell at one k-point, searched from several starting structures in PBEsol, corrected for its size, and set against HSE06's band edges", "program": "VASP 6.6.1, with our DFT code for the band edges and the permittivity, and pydefect 0.10.1 for the correction", "known_error": "Twenty donors' levels were 0.15 eV from measured ones on average, but the seven deeper than 0.1 eV were 0.4 off and the worst 1.4; formation energies were 0.5 eV off for Schottky and Frenkel pairs, nearly all in halides, and a like calculation of neutral oxygen vacancies was 0.8 eV off."}, "notes": ["Charges from +1 to −3 were calculated, in a supercell of 72 atoms whose images lie 9.9 Å apart. There, at one mean-value k-point, away from Γ, VASP relaxed 18 defect structures with PBEsol, and then, with r²SCAN, the best at each charge that the defect held. A relaxation stops, often at its first step in the second functional, once it is predicted to gain under 4 meV more in the first or 8 meV in the second, and that gain is counted. One that runs out of steps may have up to 50 meV left. The size correction (after Kumagai and Oba) uses a static permittivity of 49 to 56 by axis.", "N₂ is taken as no richer than at 1000 K and 1 bar, and all else is at 0 K.", "Only the nearest neighbours are listed, so longer bonds may be left out.", "The remaining notes are on the crystal's structure and ground state.", "A real form can lie above another if it is made at high pressure or temperature. DFT can also misrank two forms, as r²SCAN puts rutile above anatase, and hcp Co above bcc.", "r²SCAN puts the magnetic metals Cr, Fe and Co too low in energy beside many of their compounds, so one that has been made can seem unstable, most of all where that element is among its competing phases.", "In an intermetallic compound, boride, carbide or silicide of a transition metal, the gap in r²SCAN can be too wide as well as too narrow."], "caution": "Some of these results are doubtful; see the notes after them.", "structure": {"cell": {"a": 4.365, "c": 6.314}, "sites": [["Cr", "3c", 0.5, 0, 0], ["Si", "6i", 0.1662, 0.3324, 0]], "relaxed_in": "r²SCAN", "starting_structure": "a measured one from the Crystallography Open Database"}, "values": {"host_band_gap_eV": 1.38, "stable_charges": [0, -1, -3], "further_charges_may_be_stable": true, "transition_levels": [{"charges": "0/-1", "above_valence_band_eV": null, "below_conduction_band_eV": null}, {"charges": "-1/-3", "above_valence_band_eV": 0.56, "below_conduction_band_eV": 0.81}], "formation_energy_with_fermi_level_at_valence_band_top_eV": {"0": null, "-1": 5.44, "-3": 6.57}, "formation_energy_with_fermi_level_in_mid_gap_eV": 4.5, "growth_for_these_energies": {"favours_the_defect": "most", "chemical_potentials_from_elements_at_0_K_eV": {"N": -2.03, "Si": -0.28}, "in_equilibrium_with": ["solid Cr₅Si₃ (structure by analogy)", "solid Si₃N₄ from the Materials Project"]}}, "ground_state": {"method": "r²SCAN", "program": "our DFT code", "energy_above_hull_meV_per_atom": 21, "magnetic_order": "none"}, "notes_on_the_results": {"notes": ["Aligned by the mean electrostatic potential, HSE06's valence-band top lies 0.40 eV below r²SCAN's, and its conduction-band bottom 0.41 eV above r²SCAN's, whose gap is 0.58 eV with the supercell's settings. Unless it is said below, a deep level stays put while those edges move, so its depth changes by that edge's shift.", "The level (0/−1) isn't settled: at a charge of 0, not every starting structure settled in the search for a distortion that traps its hole. The level (−1/−3) is where those two charges cross, but the charge −2 may be stable between them, since its hole might trap itself in so polar a crystal, and no distortion that would trap it was calculated. The charge of −1 may not be stable at all, since the state at a charge of −2 may lie lower. It isn't known whether the defect can turn positive.", "At a charge of −1, it has 2 Si at 1.76 to 2.52 Å and 3 Cr at 1.93 to 2.15 Å, where Si had 5 Cr at 2.45 to 2.52 Å and 5 Si at 2.45 to 2.52 Å, and lies 0.9 Å off the site. At a charge of −3, it has 3 Si at 1.76 to 1.90 Å and 2 Cr at 1.98 Å, where Si had 5 Cr at 2.45 to 2.52 Å and 5 Si at 2.45 to 2.52 Å, and lies 1.5 Å off the site.", "At a charge of +1 it or the atoms near it can rearrange, but the best such structure that was found misses being stable by 0.32 eV where it comes nearest: it has 4 Si at 2.07 to 2.61 Å and 4 Cr at 2.23 to 2.50 Å, where Si had 5 Cr at 2.45 to 2.52 Å and 5 Si at 2.45 to 2.52 Å, and lies 0.4 Å off the site.", "These further numbers aren't settled. States at a charge of 0 and −2 aren't counted, since a carrier might trap itself more deeply. If they are counted, then by r²SCAN's own states, at +1, 0, −1, −2 and −3, (0/−1) lies 0.31 eV above the valence-band top, and the metastable (−2/−3) lies 0.42 eV above the valence-band top. A carrier in a wide orbital is counted from its band edge there, and moves with it from r²SCAN to HSE06. The energy of so spread a hole depends on the cell. At its one k-point, the perfect crystal's highest filled level lies 0.13 eV below the valence-band top.", "The charge +1 would be stable if its energy weren't taken to move with the valence-band top from r²SCAN to HSE06. In our runs HSE06 gave about two thirds of such defects a positive charge, so any level near that band may be wrong, and +1 may be stable.", "These numbers aren't settled, and are only for information. With the Fermi level at the valence-band top, the formation energy came out at 5.76 eV at a charge of +1 and 5.44 eV or less at 0. A bound isn't a run's energy, but that of the next charge with a weakly bound carrier added.", "The remaining notes are on the crystal's structure and ground state.", "The crystal lies 21 meV per atom above another structure of this formula, one from the Materials Project in space group I4/mmm."]}, "run_times": {"this_property": ["Our DFT code, r²SCAN single point (9 atoms, 108 k-points): 5 s on 4 vCPUs (AMD EPYC).", "Our DFT code, HSE06 single point with band energies (9 atoms, 180 k-points, bands at 2 k-points): 39 s on 16 vCPUs (AMD EPYC).", "Our DFT code, r²SCAN single point with band energies (9 atoms, 245 k-points, bands at 4 k-points): 5 s on 4 vCPUs (AMD EPYC).", "Our DFT code, r²SCAN DFPT Γ-point phonons, permittivity and Born charges with their ground state (9 atoms, 486 k-points, 486-point k-mesh for the density and further k-points of its own for the field's response): 30 s on 16 vCPUs (AMD EPYC).", "pydefect, finite-size charge corrections, 19 runs: 2 to 3 s each on 4 vCPUs (AMD EPYC), summing to 41 s.", "Its runs, timed or not, include those on the perfect crystal, and any on an element, but not those behind its hull of competing phases."]}}